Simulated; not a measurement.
{"formula": "La4Ir6O19", "space_group": "I23", "property": "relaxed structure and formation energy", "method": {"name": "r²SCAN", "program": "Our DFT code, and our DFT code for spin–orbit coupling, in r²SCAN's locally collinear form", "known_error": "On oxides and halides in our tests, it missed measured formation enthalpies by 0.07 eV per atom and volumes by 1% on average. Its competing phases and elements may have used one too. Put on one zero, their energies agreed within 0.13 meV per atom in nine of ten, but about one magnetic run in fifty ended in another state."}, "notes": ["The values with spin–orbit coupling rest on a further run, with no atom moved and the spins started along c. All the others leave it out. In our tests on six compounds, our DFT code and VASP differed by 0.01 eV per atom on average in the coupling's effect on the formation energy.", "The hull is built from a list of measured and predicted phases of these elements, in the same method. Most of those were relaxed by a learned potential and then loosely by DFT, which in a few left the potential's cell as it was.", "In our tests the cohesive energies of 22 transition metals missed by 0.4 eV per atom on average, and a compound carries its elements' errors in proportion.", "A label such as O1 counts that element's sites, in the structure's order.", "The formation energy is relative to double hcp La, fcc Ir and O₂ molecules.", "Our list of phases has no other structure of this formula, so none was compared.", "Its two gaps alone don't show whether spin–orbit coupling has inverted the bands.", "The magnetic orders were compared without spin–orbit coupling, which is strong on Ir, and can change which is lowest.", "r²SCAN can choose the wrong magnetic order, or give one to a crystal that really has none."], "caution": "Some of these results are doubtful; see the notes after them.", "values": {"formation_energy_eV_per_atom": -1.903, "energy_above_hull_meV_per_atom": 19, "cohesive_energy_eV_per_atom": 5.78, "band_gap_eV": 0.15, "gap_is_direct": false, "least_direct_gap_eV": 0.26, "density_g_per_cm3": 8.98, "volume_Å3_per_atom": 12.84, "magnetic_order": "ferrimagnetic", "kind_of_order_is_decided_in_this_method": true, "net_moment_μB_per_formula_unit": 2.0, "formation_energy_with_spin_orbit_eV_per_atom": -1.924, "band_gap_with_spin_orbit_eV": 0.07, "dimensions_of_bonding": 3, "is_polar": false, "nearest_neighbours_Å": {"Ir–O": 1.95, "La–O": 2.48}, "neighbours": {"La": "10 O (1 at 2.48, 6 at 2.56 and 3 at 2.95 Å)", "Ir": "6 O (2 at 1.95, 2 at 1.97 and 2 at 2.04 Å) and 1 Ir at 2.69 Å [IrO₆ octahedron, angles 81 to 101°]", "O1": "4 La at 2.48 Å", "O2": "2 Ir at 2.04 Å (83° apart) and 2 La at 2.56 Å", "O3": "2 Ir at 1.95 and 1.97 Å (124° apart) and 2 La at 2.56 and 2.95 Å"}, "shortest_distances_of_other_pairs_Å": {"La–Ir": 3.42}, "lowest_mixture_of_other_formulas": [{"formula": "La3Ir3O11", "space_group": "Pn-3", "share_of_atoms": 0.586, "formation_energy_eV_per_atom": -2.205, "structure_is_from": "the Materials Project"}, {"formula": "IrO2", "space_group": "P4_2/mnm", "share_of_atoms": 0.259, "formation_energy_eV_per_atom": -0.949, "structure_is_from": "the Materials Project"}, {"formula": "La2IrO6", "space_group": "P2_1/c", "share_of_atoms": 0.155, "formation_energy_eV_per_atom": -2.475, "structure_is_from": "Alexandria"}], "energy_above_that_mixture_meV_per_atom": 19}, "structure": {"cell": {"a": 9.064}, "sites": [["La", "8c", 0.158, 0.158, 0.158], ["Ir", "12e", 0.1483, 0.5, 0], ["O", "2a", 0, 0, 0], ["O", "12d", 0.3313, 0, 0], ["O", "24f", 0.0214, 0.2849, 0.6651]], "relaxed_in": "r²SCAN", "before_relaxation": {"source": "a calculated one from the Alexandria database", "space_group": "I23", "cell": {"a": 9.154}, "sites": [["La", "8c", 0.1563, 0.1563, 0.1563], ["Ir", "12e", 0.1557, 0.5, 0], ["O", "2a", 0, 0, 0], ["O", "12d", 0.3369, 0, 0], ["O", "24f", 0.0175, 0.286, 0.6699]]}}, "notes_on_the_results": {"notes": ["DFT reaches this structure both by itself and after a learned potential has taken the relaxation's first steps. No distortion of lower symmetry was looked for, except any that an order of spins or orbitals brings, so the crystal may be unstable against one.", "Through its 10 O, La shares faces with 3 Ir, edges with 3 La and 3 Ir, and corners with 6 La and 3 Ir. Through its 6 O, Ir shares faces with 2 La, edges with 2 La and 1 Ir, and corners with 2 La and 4 Ir (Ir–O–Ir 124°).", "Against the structure on which the magnetic orders were first compared, the lowest one's relaxation shifts atoms by up to 0.08 Å.", "The band gap runs from the top of the valence bands at H in the majority spin to the bottom of the conduction bands at a point near k = (0.42, 0.17, 0) in the other. The least direct gap within one spin lies at a point near k = (0.62, 0, 0). Here k is in the reciprocal axes of the conventional cell.", "Without a U, the gap in r²SCAN of a compound with moments on an open d shell can be several times too narrow.", "The two runs' gaps are 0.07 eV with the coupling and 0.16 eV without it. The gap with the coupling is given as it stands, so its difference from the ground state's own gap includes the change of PAW data.", "With spin–orbit coupling, Ir's spin density can point many ways within each atom, and r²SCAN has no unique form for that. The run with it takes the locally collinear form, which follows the spin's direction at each point. The gap and Ir's spin can depend strongly on that choice, and on the code. The projected form, which is our DFT code's default and takes only the spin along one axis, tends to give narrower gaps, and the multicollinear form wider ones. None is known to be the most accurate. We haven't tested this form's energies or densities of states against another code."]}, "run_times": {"relaxation_and_ground_state": ["The learned potential PET-MAD, first guess at the structure, which DFT may not use (29 atoms): 15 s on 4 vCPUs (AMD EPYC).", "Our DFT code, r²SCAN single point, 4 runs (29 atoms): from 19 s (5×5×5 k-mesh, light settings) to 76 s (5×5×5 k-mesh, spin-polarised, light settings) on 4 vCPUs (AMD EPYC), summing to 2.6 min.", "Our DFT code, r²SCAN single point, 9 runs (spin-polarised): from 18 s to 68 s (both of those: 29 atoms, 5×5×5 k-mesh, light settings) on 16 vCPUs (AMD EPYC), summing to 7.0 min.", "Our DFT code, r²SCAN single point, 3 runs (spin-polarised): from 4 s to 9 s (both of those: 58 atoms, 128 k-points) on one H100 GPU, summing to 19 s.", "Our DFT code, r²SCAN relaxation, 6 runs (spin-polarised): from 41 s (29 atoms, 4×4×4 k-mesh, 7 steps) to 5.5 min (29 atoms, 5×5×5 k-mesh, 14 steps) on 16 vCPUs, summing to 14 min.", "Our DFT code, r²SCAN relaxation, 6 runs (spin-polarised): from 5 s (29 atoms, 256 k-points, 2 steps) to 8 s (58 atoms, 128 k-points, 5 steps) on one H100 GPU, summing to 41 s.", "Our DFT code, r²SCAN relaxation, 2 runs (29 atoms): 98 s (5×5×5 k-mesh, 16 steps) and 2.7 min (96 k-points, spin-polarised, 7 steps) on 4 vCPUs (Intel Xeon 6975P-C).", "Our DFT code, r²SCAN single point, 2 runs (29 atoms, 5×5×5 k-mesh, spin-polarised, light settings): 74 s to 3.3 min each on 16 vCPUs (AMD EPYC).", "Our DFT code, r²SCAN single point (29 atoms, 5×5×5 k-mesh, spin-polarised, light settings): 2.5 min on one H100 GPU.", "Our DFT code, r²SCAN single point with band energies, 2 runs (29 atoms, 256 k-points, spin-polarised): 67 s (bands at 72 k-points) and 2.1 min (bands at 34 k-points) on 16 vCPUs (AMD EPYC).", "Our DFT code, r²SCAN single point with band energies (29 atoms, 32 k-points, bands at 16 k-points, spin-polarised): 1.7 min on 16 vCPUs (Intel Xeon).", "Our DFT code, r²SCAN+SOC single point with band energies (29 atoms, 32 k-points, bands at 16 k-points, with a search for the band edges over many further k-points): 2.0 min on 16 vCPUs (Intel Xeon).", "Together these used 9.2 vCPU-hours and 3.5 min of an H100."]}}